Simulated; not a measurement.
{"formula": "Ta2Nb", "space_group": "I4/mmm", "property": "relaxed structure and formation energy", "method": {"name": "r²SCAN", "program": "dft", "known_error": "On alloys and other crystals with few anions or none in our tests, it missed measured formation enthalpies by 0.05 eV per atom and volumes by 1.5% on average. Its competing phases and elements may have used any of our builds. Put on one zero, their energies agreed within 0.13 meV per atom in nine of ten, but about one magnetic run in fifty ended in another state."}, "notes": ["A learned potential took the relaxation's first steps, and DFT finished it. No distortion of lower symmetry was looked for, except any that an order of spins or orbitals brings, so the crystal may be unstable against one.", "The values with spin–orbit coupling rest on a further run, with no atom moved. All the others leave it out.", "The hull is built from a list of measured and predicted phases of these elements, in the same method. Most of those were relaxed by a learned potential and then loosely by DFT, which in a few left the potential's cell as it was.", "In our tests the cohesive energies of 22 transition metals missed by 0.4 eV per atom on average, and a compound carries its elements' errors in proportion.", "The states at the Fermi level are averaged over about 0.1 eV.", "The formation energy is relative to bcc Ta and bcc Nb."], "values": {"formation_energy_eV_per_atom": 0.001, "energy_above_hull_meV_per_atom": 8, "cohesive_energy_eV_per_atom": 7.45, "band_gap_eV": 0.0, "states_at_fermi_level_per_eV_per_atom": 1.3, "unenhanced_sommerfeld_coefficient_mJ_per_K2_per_mol_of_atoms": 3.07, "density_g_per_cm3": 13.96, "volume_Å3_per_atom": 18.03, "magnetic_order": "none", "formation_energy_with_spin_orbit_eV_per_atom": -0.002, "band_gap_with_spin_orbit_eV": 0.0, "states_at_fermi_level_with_spin_orbit_per_eV_per_atom": 1.3, "dimensions_of_bonding": 3, "is_polar": false, "nearest_neighbours_Å": {"Ta–Nb": 2.85}, "neighbours": {"Ta": "5 Nb (4 at 2.85 and 1 at 3.32 Å) and 9 Ta (4 at 2.88, 1 at 3.28 and 4 at 3.30 Å)", "Nb": "10 Ta (8 at 2.85 and 2 at 3.32 Å) and 4 Nb at 3.30 Å"}, "lowest_mixture_of_other_formulas": [{"formula": "Ta2Nb3", "space_group": "C2/m", "share_of_atoms": 0.556, "formation_energy_eV_per_atom": -0.005, "structure_is_by_analogy": true}, {"formula": "Ta", "space_group": "P-42_1m", "share_of_atoms": 0.444, "formation_energy_eV_per_atom": -0.01, "lies_below_the_elements_reference": true, "structure_is_from": "the Materials Project"}], "energy_above_that_mixture_meV_per_atom": 8}, "structure": {"cell": {"a": 3.302, "c": 9.921}, "sites": [["Ta", "4e", 0, 0, 0.3348], ["Nb", "2a", 0, 0, 0]], "relaxed_in": "r²SCAN", "before_relaxation": {"source": "a calculated one from the Open Quantum Materials Database", "space_group": "I4/mmm", "cell": {"a": 3.306, "c": 9.976}, "sites": [["Ta", "4e", 0, 0, 0.3345], ["Nb", "2a", 0, 0, 0]]}}, "notes_on_the_results": {"notes": ["Another structure of this formula, one from OQMD in space group P-3m1, lies 8 meV per atom below the crystal. That structure has a formation energy of −0.007 eV per atom and 18.1 Å³ per atom, and is listed with 3 atoms in its primitive cell. On its own mesh of k-points, that structure's gap is zero in r²SCAN.", "No lower state came from starting with parallel or opposed spins."]}, "run_times": {"relaxation_and_ground_state": ["The learned potential PET-MAD, first guess at the structure, which DFT may not use (3 atoms): 15 s on 4 vCPUs (AMD EPYC).", "r²SCAN single point, 13 runs: from 5 s (3 atoms, 576 k-points, light settings) to 16 s (6 atoms, 288 k-points, spin-polarised, light settings) on 4 vCPUs (AMD EPYC), summing to 1.9 min.", "r²SCAN relaxation (3 atoms, 800 k-points, 6 steps): 9 s on 4 vCPUs (AMD EPYC).", "r²SCAN relaxation (3 atoms, 4,000 k-points, 6 steps): 10 s on 16 vCPUs (AMD EPYC).", "r²SCAN single point with band energies (3 atoms, 800 k-points, bands at 348 k-points): 9 s on 4 vCPUs (AMD EPYC).", "r²SCAN single point with density of states (3 atoms, 3,087 k-points): 14 s on 4 vCPUs (AMD EPYC).", "r²SCAN+SOC single point with density of states (3 atoms, 3,087 k-points): 13 s on 16 vCPUs (AMD EPYC).", "Together these used 17 vCPU-minutes."]}}